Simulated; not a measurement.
{"material": "I4/mcm W₂B(211) on P4/mmm TiAlN₂(001) [rock salt (100)]", "family": "joints between two conductors", "design": {"substrate": "TiAlN2", "film": "W2B", "fit": 1}, "method": "One abrupt interface between two stoichiometric slabs in vacuum, at 0 K, with the film strained to the substrate. Indices are on the axes of each space group's standard setting. Each crystal was relaxed beforehand in r²SCAN+rVV10 in VASP. The learned potential PET-MAD ranked its faces and endings, and with D3 chose the arrangement, and but for magnetic metals and some other magnets set the film's thinning and inner displacements and each slab's far face, which DFT holds as they are. r²SCAN+rVV10 in our DFT code (PAW, 480 eV, dipole correction) relaxed up to 6 Å on each side of the interface, and the same atoms of each slab alone, for up to three pairs of endings. The values are those of the pair with the highest work of separation less the cost of its two cuts, which is the potential's less what the bare slabs gain in DFT.", "check_against_measurements": {"summary": "The works were compared with published values for 30 pairs. The 6 pairs of solid elements, whose values rest on estimated surface energies, were 0.27 J/m² off (root mean square), but the 24 of a metal on a carbide, nitride or boride, mostly measured as liquid drops and then raised by 28% (the median by which the solid metals' calculated surface energies exceed their liquids' measured surface tensions), were 1.3 J/m² too high on average, and their differences hardly beat predicting none (1.15 against 1.26 J/m²). The work functions of 41 faces, nearly all of elements, were 0.31 eV off, and 0.11 eV too low on average. Works between other compounds, and the distance, are unchecked. About a fifth of the library was added after this comparison: most of its magnets, ordered alloys and semimetals, every crystal of over 24 atoms, and those with Pr, Nd or a noble gas.", "properties": {"work of separation": {"bar": "missed, with an error in a change of 1.18 J/m², against a bar of 0.45 and 1.44 for predicting no change", "least_change_taken_as_resolved": "1.45 J/m²"}, "contact potential": {"bar": "missed, with an error in a change of 0.41 eV, against a bar of 0.30 and 0.82 for predicting no change", "least_change_taken_as_resolved": "0.45 eV"}}}, "warnings": ["Under this face, TiAlN₂'s ordered cell has planes with unlike shares of Al and Ti, where a random alloy's are alike. So its bare levels and the values belong to this ordering and ending, and needn't be the alloy's.", "TiAlN₂ is a small ordered cell, which stands for a crystal whose mixed atoms are usually disordered.", "Nothing tests how far the two crystals would react in time, or whether this interface could be grown. Other faces, endings or oxygen contents can give very different values."], "caution": "Some of these results are doubtful; see the notes after them.", "substrate": {"formula": "TiAlN2", "space_group": "P4/mmm", "lattice_lengths_A": [2.923, 2.923, 4.207], "face": "(001)", "cells_in_the_ending": 1, "outer_planes_before_relaxing": "TiN, AlN at 2.1 Å", "on_the_relaxed_bare_face": "each element's outermost atom lies at a depth of 0.0 Å for N, 0.0 Å for Ti and 2.1 Å for Al", "bare_work_function_eV": 1.65}, "film": {"formula": "W2B", "space_group": "I4/mcm", "lattice_lengths_A": [5.542, 5.542, 4.753], "face": "(211)", "cells_in_the_ending": 1, "outer_planes_before_relaxing": "WB, W₂ at 0.5 Å, WB at 1.0 Å, WB at 2.3 Å", "on_the_relaxed_bare_face": "each element's outermost atom lies at a depth of 0.0 Å for B and 0.2 Å for W", "note": "The lattice lengths are the unstrained crystal's, and the bare levels the strained film's.", "bare_work_function_eV": 4.86}, "fit": "2 cells of W₂B(211) on 8 of TiAlN₂(001), with [11-3] along [1-10], in 68.4 Å² and 168 atoms; the film is strained by +2.1% and +0.8% in the plane and −0.6% along its normal", "values": {"work_of_separation_J_per_m2": 3.28, "shortest_distance_across_A": 2.16, "contact_potential_eV": 3.21}, "standard_errors": {}, "definitions": {"work_of_separation_J_per_m2": "The energy to part the interface into two relaxed slabs, with the film still strained.", "shortest_distance_across_A": "The shortest distance between an atom of the substrate and one of the film.", "contact_potential_eV": "The film's work function less the substrate's, on the bare faces that join."}, "search": ["the learned potential PET-MAD, with D3's dispersion, relaxed 32 placings of 2 pairs of endings, and has a work of separation of 3.16 J/m² for this one", "TiAlN₂ ends, before relaxing and in one cell of its face, in TiN, AlN at 2.1 Å", "W₂B ends, before relaxing and in one cell of its face, in WB, W₂ at 0.5 Å, WB at 1.0 Å, WB at 2.3 Å", "TiAlN₂'s indices are on its ordered cell's axes, and its (001) is the (100) face of its parent rock salt"], "other_endings": ["in the same DFT with TiAlN₂ ending in AlN, TiN at 2.1 Å, which ranks 1.03 J/m² behind: contact potential +2.26 eV and work of separation 2.25 J/m², with a bare work function of 2.60 eV for TiAlN₂ and B–Al nearest across (its joined cell's furthest atom, of Al, moved 0.52 Å; less sure, for a slab that may have changed form)"], "bonding": "shortest distance across 2.16 Å (B–Ti, the film's atom first); contacts within 1.17 times their covalent radii and 0.7 Å of both atoms' shortest: B–Ti 5.9 per nm² at 2.16–2.81 Å, W–N 4.4 per nm² at 2.22–2.46 Å, W–Ti 19.0 per nm² at 2.57–3.23 Å", "structure": {"cell_A": [[-5.847, 5.847, 0.0], [-2.923, -8.77, 0.0], [0.0, 0.0, 38.4]], "symbols": "Al N Ti N Al N Ti N Al N Ti N Al N Ti N Al N Ti N Al N Ti N Al N Ti N Al N Ti N Al N Ti N Al N Ti N Al N Ti N Al N Ti N Al N Ti N Al N Ti N Al N Ti N Al N Ti N Al N Ti N Al N Ti N Al N Ti N Al N Ti N Al N Ti N Al N Ti N Al N Ti N Al N Ti N B W W W W B B W W W W B B W W W W B B W W W W B B W W W W B B W W W W B B W W W W B B W W W W B B W W W W B B W W W W B B W W W W B B W W W W B", "substrate_atoms": 96, "positions_from_the_learned_potential_A": [[-5.85, -2.92, 7.13], [-4.39, -1.46, 7.04], [-4.39, -1.46, 9.2], [-5.85, -2.92, 9.21], [-5.85, -2.92, 11.29], [-4.39, -1.46, 11.29], [-4.38, -1.45, 13.38], [-5.84, -2.92, 13.34], [-5.86, -2.91, 15.44], [-4.36, -1.44, 15.45], [-4.44, -1.48, 17.69], [-5.86, -2.92, 17.32], [-5.85, 0.0, 7.13], [-4.39, 1.46, 7.04], [-4.39, 1.46, 9.2], [-5.85, -0.0, 9.21], [-5.85, 0.0, 11.29], [-4.39, 1.46, 11.29], [-4.37, 1.45, 13.39], [-5.84, -0.0, 13.34], [-5.84, 0.0, 15.51], [-4.37, 1.43, 15.44], [-4.44, 1.47, 17.74], [-5.89, 0.0, 17.53], [-5.85, 2.93, 7.13], [-4.39, 4.39, 7.04], [-4.39, 4.38, 9.2], [-5.85, 2.92, 9.21], [-5.85, 2.92, 11.29], [-7.31, -4.39, 11.29], [-7.31, -4.39, 13.39], [-5.85, 2.92, 13.34], [-5.84, 2.94, 15.43], [-4.38, 4.38, 15.39], [-7.24, -4.45, 17.67], [-5.83, 2.93, 17.3], [-2.92, -5.84, 7.13], [-1.47, -4.38, 7.04], [-1.46, -4.39, 9.2], [-2.92, -5.85, 9.21], [-2.92, -5.85, 11.29], [-1.46, -4.39, 11.29], [-7.31, 1.46, 13.38], [-2.93, -5.85, 13.34], [-2.92, -5.87, 15.44], [-7.3, 1.47, 15.41], [-1.46, -4.38, 17.55], [-2.91, -5.85, 17.31], [-2.92, -2.92, 7.13], [-1.47, -1.46, 7.04], [-1.46, -1.46, 9.2], [-2.92, -2.92, 9.21], [-2.92, -2.92, 11.29], [-1.46, -1.46, 11.29], [-1.47, -1.45, 13.39], [-2.92, -2.92, 13.34], [-2.9, -2.89, 15.51], [-1.49, -1.45, 15.43], [-1.37, -1.45, 17.89], [-2.88, -2.92, 17.56], [-2.92, 0.0, 7.13], [-1.47, 1.46, 7.04], [-1.46, 1.46, 9.2], [-2.92, -0.0, 9.21], [-2.92, 0.0, 11.29], [-4.39, -7.31, 11.29], [-1.47, 1.45, 13.39], [-2.92, -0.0, 13.32], [-2.92, -0.02, 15.57], [-1.49, 1.44, 15.43], [-4.42, -7.24, 17.68], [-2.94, -0.03, 17.59], [-5.85, -5.84, 7.13], [-4.39, -4.38, 7.04], [-4.39, -4.39, 9.2], [-2.92, 2.92, 9.21], [-5.85, -5.85, 11.29], [-4.39, -4.39, 11.29], [-4.38, -4.38, 13.39], [-2.92, 2.92, 13.35], [-2.93, 2.91, 15.48], [-4.37, -4.37, 15.41], [-4.36, -4.33, 17.55], [-5.83, -5.85, 17.45], [-2.92, -8.77, 7.13], [-7.31, -1.46, 7.04], [-7.31, -1.46, 9.2], [-0.0, -0.0, 9.21], [0.0, 0.0, 11.29], [-7.31, -1.46, 11.29], [-7.31, -1.46, 13.39], [-0.0, -0.0, 13.34], [-0.02, -0.02, 15.5], [-7.3, -1.45, 15.4], [-7.34, -1.52, 17.72], [-5.85, 5.83, 17.4], [-3.7, -0.11, 31.36], [-6.38, 3.32, 31.13], [-3.46, 2.23, 31.02], [-1.42, 0.37, 30.89], [-5.82, 0.65, 30.69], [-4.16, -5.95, 30.95], [-8.41, -2.25, 29.24], [-3.75, -0.17, 29.07], [-0.9, -1.29, 28.89], [-4.66, 2.69, 28.82], [-1.81, 1.61, 28.56], [-5.93, 0.72, 28.37], [-4.44, -1.29, 27.09], [-1.22, -3.61, 26.96], [-4.18, 1.13, 26.67], [-2.19, -0.72, 26.61], [-6.61, -0.37, 26.32], [-1.91, 1.65, 26.16], [-0.47, -0.3, 24.94], [-4.54, -1.2, 24.79], [-3.12, -6.68, 24.51], [-5.51, 1.69, 24.41], [-2.64, 0.57, 24.15], [-6.7, -0.27, 24.01], [-3.8, 2.11, 22.74], [-0.55, -0.25, 22.61], [-4.99, 0.11, 22.24], [-4.42, -6.12, 22.3], [-6.03, 2.96, 21.93], [-2.74, 0.66, 21.85], [-1.23, -1.41, 20.41], [-3.91, 2.21, 20.43], [-3.86, -7.7, 20.25], [-6.24, 0.51, 19.9], [-3.24, -0.3, 19.76], [-6.01, 2.97, 19.62], [-5.16, -4.5, 31.36], [-7.84, -1.07, 31.13], [-4.92, -2.15, 31.02], [-2.88, -4.02, 30.89], [-7.28, -3.73, 30.69], [-2.7, -1.56, 30.95], [-6.95, 2.14, 29.24], [-5.21, -4.55, 29.07], [-2.36, -5.67, 28.89], [-6.12, -1.69, 28.82], [-3.27, -2.78, 28.56], [-7.39, -3.66, 28.37], [-5.9, -5.67, 27.09], [-2.68, -7.99, 26.96], [-5.64, -3.26, 26.67], [-3.65, -5.11, 26.61], [-5.15, 4.02, 26.32], [-3.37, -2.73, 26.16], [-1.93, -4.69, 24.94], [-6.0, -5.59, 24.79], [-1.67, -2.29, 24.47], [-6.96, -2.7, 24.44], [-4.08, -3.79, 24.14], [-5.25, 4.06, 23.98], [-5.21, -2.29, 22.7], [-2.02, -4.64, 22.57], [-6.46, -4.26, 22.34], [-2.94, -1.76, 22.15], [-7.38, -1.38, 22.06], [-4.17, -3.7, 21.83], [-2.61, -5.76, 20.52], [-5.33, -2.26, 20.38], [-2.56, -3.32, 19.91], [-7.77, -3.75, 20.17], [-4.8, -4.98, 20.01], [-7.5, -1.4, 19.91]], "relaxed_positions_A": [[-5.85, -2.92, 7.13], [-4.39, -1.46, 7.04], [-4.39, -1.46, 9.2], [-5.85, -2.92, 9.21], [-5.85, -2.92, 11.29], [-4.39, -1.46, 11.29], [-4.38, -1.45, 13.4], [-5.84, -2.92, 13.35], [-5.87, -2.91, 15.5], [-4.37, -1.44, 15.48], [-4.44, -1.49, 17.77], [-5.85, -2.91, 17.39], [-5.85, 0.0, 7.13], [-4.39, 1.46, 7.04], [-4.39, 1.46, 9.2], [-5.85, -0.0, 9.21], [-5.85, 0.0, 11.29], [-4.39, 1.46, 11.29], [-4.37, 1.44, 13.4], [-5.84, 0.0, 13.35], [-5.84, 0.01, 15.57], [-4.36, 1.43, 15.48], [-4.45, 1.47, 17.83], [-5.89, 0.0, 17.59], [-5.85, 2.93, 7.13], [-4.39, 4.39, 7.04], [-4.39, 4.38, 9.2], [-5.85, 2.92, 9.21], [-5.85, 2.92, 11.29], [-7.31, -4.39, 11.29], [-7.3, -4.38, 13.39], [-5.84, 2.92, 13.36], [-5.84, 2.96, 15.48], [-4.37, 4.39, 15.41], [-7.24, -4.43, 17.82], [-5.82, 2.95, 17.35], [-2.92, -5.84, 7.13], [-1.47, -4.38, 7.04], [-1.46, -4.39, 9.2], [-2.92, -5.85, 9.21], [-2.92, -5.85, 11.29], [-1.46, -4.39, 11.29], [-7.3, 1.46, 13.39], [-2.93, -5.85, 13.36], [-2.91, -5.87, 15.5], [-7.3, 1.47, 15.44], [-1.44, -4.36, 17.67], [-2.91, -5.85, 17.38], [-2.92, -2.92, 7.13], [-1.47, -1.46, 7.04], [-1.46, -1.46, 9.2], [-2.92, -2.92, 9.21], [-2.92, -2.92, 11.29], [-1.46, -1.46, 11.29], [-1.48, -1.44, 13.39], [-2.92, -2.92, 13.35], [-2.89, -2.89, 15.56], [-1.49, -1.45, 15.45], [-1.34, -1.45, 18.02], [-2.88, -2.91, 17.61], [-2.92, 0.0, 7.13], [-1.47, 1.46, 7.04], [-1.46, 1.46, 9.2], [-2.92, -0.0, 9.21], [-2.92, 0.0, 11.29], [-4.39, -7.31, 11.29], [-1.47, 1.45, 13.4], [-2.92, -0.0, 13.32], [-2.91, -0.02, 15.65], [-1.49, 1.44, 15.45], [-4.42, -7.24, 17.8], [-2.94, -0.03, 17.64], [-5.85, -5.84, 7.13], [-4.39, -4.38, 7.04], [-4.39, -4.39, 9.2], [-2.92, 2.92, 9.21], [-5.85, -5.85, 11.29], [-4.39, -4.39, 11.29], [-4.38, -4.38, 13.4], [-2.92, 2.92, 13.35], [-2.93, 2.91, 15.54], [-4.37, -4.38, 15.43], [-4.33, -4.34, 17.62], [-5.82, -5.83, 17.54], [-2.92, -8.77, 7.13], [-7.31, -1.46, 7.04], [-7.31, -1.46, 9.2], [-0.0, -0.0, 9.21], [0.0, 0.0, 11.29], [-7.31, -1.46, 11.29], [-7.31, -1.46, 13.39], [0.0, -0.0, 13.35], [-0.02, -0.02, 15.56], [-7.3, -1.45, 15.42], [-7.37, -1.5, 17.82], [-5.85, 5.84, 17.45], [-3.71, -0.13, 31.44], [-6.39, 3.3, 31.21], [-3.47, 2.21, 31.1], [-1.43, 0.35, 30.97], [-5.83, 0.63, 30.78], [-4.18, -5.97, 31.03], [-8.42, -2.27, 29.33], [-3.76, -0.18, 29.16], [-0.91, -1.31, 28.97], [-4.67, 2.68, 28.9], [-1.82, 1.59, 28.64], [-5.94, 0.7, 28.45], [-4.45, -1.31, 27.17], [-1.23, -3.63, 27.04], [-4.19, 1.11, 26.75], [-2.2, -0.74, 26.69], [-6.62, -0.38, 26.4], [-1.92, 1.64, 26.24], [-0.48, -0.32, 25.02], [-4.55, -1.22, 24.87], [-3.11, -6.7, 24.6], [-5.53, 1.65, 24.49], [-2.64, 0.56, 24.21], [-6.7, -0.32, 24.08], [-3.83, 2.11, 22.82], [-0.56, -0.28, 22.72], [-4.97, 0.09, 22.32], [-4.45, -6.14, 22.37], [-6.04, 2.97, 22.01], [-2.73, 0.63, 21.92], [-1.26, -1.41, 20.53], [-3.94, 2.16, 20.52], [-3.89, -7.71, 20.34], [-6.27, 0.52, 19.96], [-3.25, -0.3, 19.82], [-6.04, 2.97, 19.72], [-5.17, -4.52, 31.44], [-7.85, -1.09, 31.21], [-4.93, -2.17, 31.1], [-2.89, -4.04, 30.97], [-7.29, -3.75, 30.78], [-2.71, -1.58, 31.03], [-6.96, 2.12, 29.33], [-5.22, -4.57, 29.16], [-2.37, -5.69, 28.97], [-6.13, -1.71, 28.9], [-3.28, -2.8, 28.64], [-7.4, -3.68, 28.45], [-5.91, -5.69, 27.17], [-2.69, -8.01, 27.04], [-5.65, -3.28, 26.75], [-3.66, -5.13, 26.69], [-5.16, 4.0, 26.4], [-3.38, -2.75, 26.24], [-1.94, -4.7, 25.02], [-6.01, -5.61, 24.87], [-1.66, -2.31, 24.57], [-6.99, -2.73, 24.51], [-4.08, -3.8, 24.2], [-5.24, 4.01, 24.05], [-5.25, -2.28, 22.79], [-2.02, -4.67, 22.67], [-6.47, -4.29, 22.41], [-2.97, -1.79, 22.24], [-7.41, -1.39, 22.13], [-4.17, -3.75, 21.88], [-2.66, -5.75, 20.59], [-5.39, -2.28, 20.49], [-2.59, -3.32, 19.99], [-7.79, -3.75, 20.26], [-4.87, -4.97, 20.05], [-7.53, -1.41, 19.97]], "largest_force_eV_per_A": 0.068}, "notes_on_the_results": {"warnings": ["In the joined cell, through much of the slab of W₂B, some distances between neighbours have changed by about 0.4 Å beyond any strain, so it may no longer have the structure that is named."]}, "run_times": ["structure search with the learned potential PET-MAD and D3 (168 atoms): 335 s on 16 vCPUs (AMD EPYC).", "r²SCAN+rVV10 relaxation of a slab in our DFT code, 5 runs (72 to 168 atoms): 56 to 336 s each on 16 vCPUs (Intel Xeon).", "r²SCAN+rVV10 single point of a slab in our DFT code, 5 runs (72 to 168 atoms): 55 to 528 s each on 16 vCPUs (Intel Xeon)."]}